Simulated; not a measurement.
{"formula": "CsK2TlCl4", "space_group": "P2/m", "property": "relaxed structure and formation energy", "method": {"name": "r²SCAN+rVV10", "program": "our DFT code"}, "notes": ["A learned potential took the relaxation's first steps, and DFT finished it. No distortion of lower symmetry was looked for, except any that an order of spins or orbitals brings, so the crystal may be unstable against one.", "The values with spin–orbit coupling rest on a further run, with no atom moved. All the others leave it out. In our tests on six compounds, our DFT code and VASP differed by 0.01 eV per atom on average in the coupling's effect on the formation energy.", "The hull is built from a list of measured and predicted phases of these elements, in the same method. Most of those were relaxed by a learned potential and then loosely by DFT, which in a few left the potential's cell as it was.", "Without spin–orbit coupling, which lowers free atoms of Tl, Pb, Bi and Po, the cohesive energy is too high.", "A label such as K1 counts that element's sites, in the structure's order.", "The formation energy is relative to bcc Cs, bcc K, hcp Tl and Cl₂ molecules.", "Our list of phases has no other structure of this formula, so none was compared.", "Without spin–orbit coupling, the gap in r²SCAN+rVV10 of a halide of Tl or Pb is typically about 10% too narrow.", "With spin–orbit coupling a gap in r²SCAN+rVV10 is usually too narrow, so it needn't be nearer the real one than the gap without."], "structure": {"cell": {"a": 7.825, "b": 4.514, "c": 7.988, "beta": 108.98}, "sites": [["Cs", "1a", 0, 0, 0], ["K", "1f", 0, 0.5, 0.5], ["K", "1g", 0.5, 0, 0.5], ["Tl", "1e", 0.5, 0.5, 0], ["Cl", "2m", 0.2548, 0, 0.7343], ["Cl", "2n", 0.2686, 0.5, 0.2736]], "relaxed_in": "r²SCAN+rVV10", "before_relaxation": {"source": "a calculated one from the Alexandria database", "space_group": "P2/m", "cell": {"a": 8.047, "b": 4.646, "c": 8.096, "beta": 109.26}, "sites": [["Cs", "1a", 0, 0, 0], ["K", "1f", 0, 0.5, 0.5], ["K", "1g", 0.5, 0, 0.5], ["Tl", "1e", 0.5, 0.5, 0], ["Cl", "2m", 0.2538, 0, 0.736], ["Cl", "2n", 0.2667, 0.5, 0.2701]]}}, "values": {"formation_energy_eV_per_atom": -2.001, "energy_above_hull_meV_per_atom": 32, "cohesive_energy_eV_per_atom": 3.28, "band_gap_eV": 4.39, "gap_is_direct": false, "least_direct_gap_eV": 4.48, "density_g_per_cm3": 3.47, "volume_Å3_per_atom": 33.35, "magnetic_order": "none", "formation_energy_with_spin_orbit_eV_per_atom": -1.979, "band_gap_with_spin_orbit_eV": 4.14, "least_direct_gap_with_spin_orbit_eV": 4.23, "dimensions_of_bonding": 3, "is_polar": false, "nearest_neighbours_Å": {"K–Cl": 3.08, "Tl–Cl": 3.26, "Cs–Cl": 3.35}, "neighbours": {"Cs": "6 Cl (2 at 3.35 and 4 at 3.36 Å) [CsCl₆ octahedron, angles 84 to 96°]", "K1": "6 Cl (4 at 3.18 and 2 at 3.19 Å) [KCl₆ octahedron, angles 86 to 94°]", "K2": "6 Cl (4 at 3.08 and 2 at 3.09 Å) [KCl₆ octahedron, angles 86 to 94°]", "Tl": "6 Cl at 3.26 Å [TlCl₆ octahedron, angles 84 to 96°]", "Cl1": "3 K (1 at 3.09 and 2 at 3.18 Å), 2 Tl at 3.26 Å and 1 Cs at 3.35 Å", "Cl2": "3 K (2 at 3.08 and 1 at 3.19 Å), 1 Tl at 3.26 Å and 2 Cs at 3.36 Å"}, "lowest_mixture_of_other_formulas": [{"formula": "KCl", "space_group": "Fm-3m", "share_of_atoms": 0.5, "formation_energy_eV_per_atom": -2.288, "structure_is_from": "the Materials Project"}, {"formula": "CsCl", "space_group": "Pm-3m", "share_of_atoms": 0.25, "formation_energy_eV_per_atom": -2.341, "structure_is_from": "the Materials Project"}, {"formula": "TlCl", "space_group": "Pm-3m", "share_of_atoms": 0.25, "formation_energy_eV_per_atom": -1.214, "structure_is_from": "the Materials Project"}], "energy_above_that_mixture_meV_per_atom": 32}, "notes_on_the_results": {"notes": ["Through its 6 Cl, Tl shares edges with 2 Tl. That count leaves out Cs and K.", "No moments survive from a start with parallel spins.", "The band gap is indirect, from the zone-boundary point k = (0, 0, 0.5) to the zone-boundary point k = (0.5, 0, 0). The least direct gap lies at the zone-boundary point k = (0.5, 0, 0). Here k is in the reciprocal axes of the conventional cell."], "on_the_method": {"known_error": "On compounds with a large volume per atom in our tests, it missed measured formation enthalpies by 0.06 eV per atom and volumes by 1.7% on average. Its competing phases and elements may have used any of our builds. Put on one zero, their energies agreed within 0.13 meV per atom in nine of ten, but about one magnetic run in fifty ended in another state."}}, "run_times": {"relaxation_and_ground_state": ["The learned potential PET-MAD, first guess at the structure, which DFT may not use (8 atoms): 9 s on 4 vCPUs (AMD EPYC).", "Our DFT code, r²SCAN+rVV10 single point, 2 runs (8 atoms, 32 k-points): 5 s and 11 s (spin-polarised) on 4 vCPUs (AMD EPYC).", "Our DFT code, r²SCAN+rVV10 relaxation (8 atoms, 32 k-points, 6 steps): 14 s on 4 vCPUs (AMD EPYC).", "Our DFT code, r²SCAN+rVV10 relaxation (8 atoms, 128 k-points, 2 steps): 6 s on 16 vCPUs (Intel Xeon).", "Our DFT code, r²SCAN+rVV10 single point with band energies (8 atoms, 32 k-points, bands at 94 k-points): 6 s on 16 vCPUs (Intel Xeon).", "Our DFT code, r²SCAN+rVV10 single point with band energies (8 atoms, 32 k-points, bands at 10 k-points): 5 s on 4 vCPUs (AMD EPYC).", "Our DFT code, r²SCAN+rVV10+SOC single point with band energies, 2 runs (8 atoms, 32 k-points): 4 s (bands at 13 k-points) and 12 s (with a search for the band edges over many further k-points) on 16 vCPUs.", "Together these used 10 vCPU-minutes."]}}